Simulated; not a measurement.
{"formula": "Pr3Zn11", "space_group": "Immm", "property": "Bader charges", "method": {"name": "r²SCAN, with Bader's analysis of the density", "program": "our DFT code", "known_error": "In our tests on ten compounds of lanthanides with 4f in the core, our DFT code's charge on the lanthanide was 0.03 to 0.08 e higher than VASP's, and no other element's differed by more."}, "notes": ["Sites are numbered by element in the order of the structure's list, and are given only where an element's atoms differ by 0.05 e or more.", "A Bader charge is not an oxidation state: in a salt it's usually smaller, and in an alloy it also counts how the atoms share the space.", "Our own script averages the atoms' charges, and gives any maximum of the density on a bond between two like atoms of a non-metal or metalloid to those atoms.", "Electrons between the atoms, as in an electride, count as an atom's unless the density has a maximum there.", "The remaining notes are on the crystal's structure and ground state.", "Pr is calculated as trivalent, with its 4f electrons held in the core, so their moment and levels are left out. Its PAW file is pslibrary's, regenerated with an added f projector that was set by agreement with VASP."], "structure": {"cell": {"a": 4.445, "b": 8.838, "c": 13.338}, "sites": [["Pr", "2a", 0, 0, 0], ["Pr", "4i", 0, 0, 0.2958], ["Zn", "2d", 0.5, 0, 0.5], ["Zn", "4h", 0, 0.1831, 0.5], ["Zn", "8l", 0, 0.2813, 0.1387], ["Zn", "8l", 0, 0.3588, 0.3439]], "relaxed_in": "r²SCAN", "starting_structure": "a calculated one from the Materials Project"}, "values": {"mean_charges_e": {"Pr": 1.4, "Zn": -0.38}, "charges_of_unlike_sites_e": {"Zn1": -0.26, "Zn2": -0.2, "Zn3": -0.41, "Zn4": -0.47}, "mean_basin_volumes_Å3": {"Pr": 21.1, "Zn": 18.1}}, "ground_state": {"method": "r²SCAN", "program": "our DFT code", "energy_above_hull_meV_per_atom": 18, "magnetic_order_without_4f_moments": "none"}, "run_times": {"this_property": ["Our DFT code, r²SCAN single point with Bader charges (14 atoms, 400 k-points): 24 s on 16 vCPUs (AMD EPYC)."]}}